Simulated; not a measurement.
{"formula": "Cs2NaTlBi2", "space_group": "Ibam", "property": "electric field gradients and quadrupole couplings", "method": {"name": "r²SCAN+rVV10", "program": "dft", "known_error": "In our tests on 74 crystals, 83 quadrupole couplings of various elements lay typically 10% from the measured ones, and within 25% four times in five, though small ones can be far off."}, "notes": ["The gradients are for atoms at rest. Vzz is the tensor's principal value of largest size. A coupling is the size of eQVzz/h, for the isotope's tabulated quadrupole moment Q (Stone, IAEA, INDC(NDS)-0833, 2021, and for Bi arXiv:2503.19488). The gradients are calculated with harder PAW data than usual, which can change the gradients at elements other than Bi by about a tenth.", "Spin–orbit coupling is left out, which can move the gradients at and beside Tl and Bi. In our tests it moved some heavy elements' by next to nothing, and Bi's in Bi₂Se₃ by over half.", "The remaining notes are on the crystal's structure and ground state.", "Without spin–orbit coupling, the gap in r²SCAN+rVV10 of a compound of Pb, Bi or Po can be far wider than the real one, as it is in PbTe and Bi₂Te₃.", "With spin–orbit coupling a gap in r²SCAN+rVV10 is usually too narrow, so it needn't be nearer the real one than the gap without."], "values": {"sites": {"Cs": {"Vzz_1e21_V_per_m2": -3.6, "asymmetry": 0.13, "isotope": "133Cs", "quadrupole_coupling_size_MHz": 0.299, "highest_NQR_line_MHz": 0.064}, "Na": {"Vzz_1e21_V_per_m2": 0.55, "asymmetry": 0.67, "isotope": "23Na", "quadrupole_coupling_size_MHz": 1.38, "highest_NQR_line_MHz": 0.74}, "Tl": {"Vzz_1e21_V_per_m2": 5.58, "asymmetry": 0.06}, "Bi": {"Vzz_1e21_V_per_m2": -64.9, "asymmetry": 0.01, "Vzz_axis": "at 88° to its shortest bond (to Tl)", "isotope": "209Bi", "quadrupole_coupling_size_MHz": 663, "highest_NQR_line_MHz": 110}}}, "structure": {"cell": {"a": 7.546, "b": 17.403, "c": 7.553}, "sites": [["Cs", "8j", 0.2426, 0.1682, 0], ["Na", "4a", 0, 0, 0.25], ["Tl", "4b", 0.5, 0, 0.25], ["Bi", "8j", 0.2272, 0.4018, 0]], "relaxed_in": "r²SCAN+rVV10", "starting_structure": "a calculated one from the Alexandria database"}, "ground_state": {"method": "r²SCAN+rVV10", "program": "dft", "energy_above_hull_meV_per_atom": 0, "magnetic_order": "none"}, "notes_on_the_results": {"notes": ["Among the atoms of Bi, Vzz lies along 2 different directions.", "By Löwdin's projections, Bi's p orbital along the axis of Vzz holds 1.49 electrons, and the two across it 1.13 each on average. These counts move charge from anions to cations, so they compare only between sites with like neighbours, and to about 0.03 electron. In our tests such counts followed large changes of a gradient, but not always those of about 10%.", "The remaining notes are on the crystal's structure and ground state.", "Spin–orbit coupling takes the ground state's density of states at the Fermi level from 0.00 to 0.24 per eV per atom."]}, "run_times": {"this_property": ["r²SCAN+rVV10 single point with electric field gradients (12 atoms, 75 k-points, 800 eV cutoff): 2.6 min on 4 vCPUs (Intel Xeon).", "r²SCAN+rVV10 single point (12 atoms, 75 k-points): 58 s on 4 vCPUs (Intel Xeon).", "Together these used 14 vCPU-minutes."]}}